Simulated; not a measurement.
{"formula": "V12RhGa3", "space_group": "Pmmm", "property": "a calculation that gave no result", "of": {"calculation": "small strains"}, "method": {"name": "small strains, for the crystal as relaxed in r²SCAN", "program": "The DFT code for the ground state"}, "caution": "The crystal's structure or ground state is in some doubt; see the notes after the results.", "structure": {"cell": {"a": 4.743, "b": 4.77, "c": 9.531}, "sites": [["V", "2i", 0.252, 0, 0], ["V", "2j", 0.2513, 0, 0.5], ["V", "2r", 0, 0.5, 0.1196], ["V", "2r", 0, 0.5, 0.369], ["V", "4v", 0.5, 0.2546, 0.249], ["Rh", "1f", 0.5, 0.5, 0], ["Ga", "1h", 0.5, 0.5, 0.5], ["Ga", "2q", 0, 0, 0.2505]], "relaxed_in": "r²SCAN", "starting_structure": "a calculated one from the Alexandria database"}, "ground_state": {"method": "r²SCAN", "program": "dft", "energy_above_hull_meV_per_atom": 24, "magnetic_order": "antiferromagnetic"}, "notes_on_the_results": {"notes": ["A strained cell's electrons did not reach self-consistency.", "The remaining notes are on the crystal's structure and ground state.", "DFT often gives a metal weak moments that the real one lacks, so this one's may not be real.", "In its magnetic order, a distortion strains the crystal by up to 0.5% and shifts atoms by up to 0.05 Å, which is averaged out in the structure that is given."]}, "run_times": {"this_calculation": ["r²SCAN relaxation in a fixed cell for the elastic constants, 7 runs (16 atoms, 726 k-points, spin-polarised): from 2.4 min (8 steps) to 7.4 min (9 steps) on 16 vCPUs, summing to 35 min.", "r²SCAN relaxation in a fixed cell for the elastic constants, 2 runs (16 atoms, 726 k-points, spin-polarised, 6 steps): 51 to 83 min each on 16 vCPUs (Intel Xeon).", "r²SCAN relaxation in a fixed cell for the elastic constants, with its SCF unconverged, 4 runs (16 atoms, 726 k-points, spin-polarised, 4 steps): 2.5 to 4.7 h each on 16 vCPUs (Intel Xeon), summing to 13 h.", "Together these used 254 vCPU-hours."]}}